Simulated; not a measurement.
{"formula": "ScRu2GaC", "space_group": "Cmcm", "property": "Bader charges", "method": {"name": "r²SCAN, with Bader's analysis of the density", "program": "our DFT code", "known_error": "In our tests on over 100 crystals, our DFT code's and VASP's mean charges of an element differed by 0.01 e in the median, and by about 0.3 e at most, in perchlorates, where our DFT code's match a calculation with all the electrons."}, "notes": ["A Bader charge is not an oxidation state: in a salt it's usually smaller, and in an alloy it also counts how the atoms share the space.", "Our own script averages the atoms' charges, and gives any maximum of the density on a bond between two like atoms of a non-metal or metalloid to those atoms.", "Electrons between the atoms, as in an electride, count as an atom's unless the density has a maximum there."], "values": {"mean_charges_e": {"Sc": 1.72, "Ru": -0.33, "Ga": 0.11, "C": -1.16}, "mean_basin_volumes_Å3": {"Sc": 10.1, "Ru": 17.8, "Ga": 13.8, "C": 11.0}}, "structure": {"cell": {"a": 3.096, "b": 12.164, "c": 7.496}, "sites": [["Sc", "4c", 0, 0.475, 0.25], ["Ru", "8f", 0, 0.1478, 0.0436], ["Ga", "4c", 0, 0.757, 0.25], ["C", "4a", 0, 0, 0]], "relaxed_in": "r²SCAN", "starting_structure": "a calculated one from the Alexandria database"}, "ground_state": {"method": "r²SCAN", "program": "our DFT code", "energy_above_hull_meV_per_atom": 42, "magnetic_order": "none"}, "run_times": {"this_property": ["Our DFT code, r²SCAN single point with Bader charges (10 atoms, 640 k-points): 56 s on 4 vCPUs (Intel Xeon)."]}}